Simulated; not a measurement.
{"formula": "TlCu2OsCl8", "space_group": "P-1", "property": "magnetic ground state among collinear orders", "method": {"name": "r²SCAN+rVV10", "program": "dft", "known_error": "On oxides and halides that come out as metals without a U in our tests, it told rightly whether a magnet has a net moment or is an antiferromagnet in 25 of 44, and gave moments to 32 of 38 that have no magnetic order. Its competing phases and elements may have used any of our builds. Put on one zero, their energies agreed within 0.13 meV per atom in nine of ten, but about one magnetic run in fifty ended in another state."}, "notes": ["The moments are spins alone, and a site's is that within a sphere whose radius is about 0.4 of its atom's shortest bond. That holds only a third to three quarters of a 4d or 5d ion's spin.", "A label such as Cl1 counts that element's sites, in the structure's order.", "The values with spin–orbit coupling rest on a further run, with no atom moved and the spins started along c. All the others leave it out.", "r²SCAN binds monovalent Cu in halides too weakly against divalent Cu and the metal, by 0.3 to 0.5 eV for each Cu atom in our tests against measurement. So it makes the real CuCl, CuBr and CuI unstable, and halides with less Cu too stable.", "Without a U, r²SCAN+rVV10 can turn an insulating oxide or halide with moments into a metal.", "The magnetic orders were compared without spin–orbit coupling, which is strong on Os, and can change which is lowest.", "r²SCAN+rVV10 can give a metal moments that are too large, or that the real one lacks, and can choose the wrong order."], "caution": "Some of these results are doubtful; see the notes after them.", "structure": {"cell": {"a": 5.926, "b": 6.456, "c": 8.041, "alpha": 72.88, "beta": 80.83, "gamma": 85.56}, "sites": [["Tl", "1a", 0, 0, 0], ["Cu", "2i", 0.4754, 0.5245, 0.8101], ["Os", "1g", 0, 0.5, 0.5], ["Cl", "2i", 0.08, 0.5157, 0.7742], ["Cl", "2i", 0.1649, 0.8295, 0.3687], ["Cl", "2i", 0.3498, 0.3129, 0.4602], ["Cl", "2i", 0.5104, 0.7702, 0.9598]], "relaxed_in": "r²SCAN+rVV10", "starting_structure": "a calculated one from the Alexandria database"}, "values": {"magnetic_order": "antiferromagnetic", "kind_of_order_is_decided_in_this_method": true, "net_moment_μB_per_formula_unit": 0.0, "site_moments_μB": {"Cu": [0.31, -0.31], "Os": [1.16, -1.16], "Cl1": [0.04, -0.04], "Cl2": [0.11, -0.11], "Cl3": [0.06, -0.06], "Cl4": [0.07, -0.07]}, "with_spin_orbit": {"sizes_of_spin_moments_μB": {"Cu": 0.31, "Os": 1.08}}, "without_it_on_the_same_k_points": {"sizes_of_spin_moments_μB": {"Cu": 0.31, "Os": 1.16}}, "list_of_orders": [{"order": "the ground state's order (spins opposed in none of the Os–Os pairs at 5.92 Å, all at 6.48 Å and none at 8.04 Å)", "energy_meV_per_magnetic_atom": -14.2}, {"order": "parallel spins", "energy_meV_per_magnetic_atom": 0}, {"order": "spins opposed in all of the Os–Os pairs at 5.92 Å, all at 6.48 Å and all at 8.04 Å", "energy_meV_per_magnetic_atom": 9.4}, {"order": "spins opposed in all of the Os–Os pairs at 5.92 Å, none at 6.48 Å and all at 8.04 Å", "energy_meV_per_magnetic_atom": 12.9}]}, "ground_state": {"method": "r²SCAN+rVV10", "program": "dft", "energy_above_hull_meV_per_atom": 48}, "notes_on_the_results": {"notes": ["By their coarse meshes of k-points, the list's energies can be several meV off.", "Spins are parallel out to 5.93 Å, and opposed in all of the Os–Os pairs at 6.46 Å and in none at 8.04 Å. The spins form alternating (010) layers, 6.2 Å apart.", "This is the lowest state found from 24 collinear starts. The list's distances and energies, per Os, are from rougher runs with fewer k-points, on the structure relaxed from parallel spins. With the two compared states relaxed and with the full k-points, this state lies 14.6 meV per Os below parallel spins. The list leaves out further states, from +28 up.", "By our own fit to the orders' energies, the couplings compete. So a non-collinear order, which this search leaves out, may be lower."]}}